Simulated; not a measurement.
{"formula": "Mn2OF3", "space_group": "Cmcm", "property": "magnetic ground state among collinear orders", "method": {"name": "r²SCAN+U (U = 1.7 eV on Mn)", "program": "dft", "known_error": "On oxides and halides with a U in our tests, it told rightly whether a magnet has a net moment or is an antiferromagnet in 158 of 184, missed measured ordered moments by 0.3 μB on average, and gave an order to 10 of 11 that really have none. Its competing phases and elements may have used any of our builds. Put on one zero, their energies agreed within 0.13 meV per atom in nine of ten, but about one magnetic run in fifty ended in another state."}, "notes": ["The moments are spins alone, and a site's is that within a sphere whose radius is about 0.4 of its atom's shortest bond.", "A label such as Mn1 counts that element's sites, in the structure's order.", "In our tests on five chlorides and bromides, the gap in r²SCAN with a U was up to 1.5 eV too narrow. We have tested no fluoride, whose gap may be several eV too narrow."], "caution": "Some of these results are doubtful; see the notes after them.", "values": {"magnetic_order": "ferromagnetic", "kind_of_order_is_decided_in_this_method": true, "net_moment_μB_per_formula_unit": 9.0, "magnetisation_T": 1.46, "site_moments_μB": {"Mn1": 3.54, "Mn2": 4.05, "O": -0.05, "F1": 0.07, "F2": 0.06}, "list_of_orders": [{"order": "parallel spins", "energy_meV_per_magnetic_atom": 0}, {"order": "spins opposed in none of the Mn1–Mn1 pairs at 3.12 Å, none of the Mn2–Mn2 pairs at 3.16 Å, none of the Mn1–Mn2 pairs at 3.46 Å, half at 3.79 Å and none at 3.91 Å", "energy_meV_per_magnetic_atom": 4.7}, {"order": "spins opposed in none of the Mn1–Mn1 pairs at 3.12 Å, all of the Mn2–Mn2 pairs at 3.16 Å, none of the Mn1–Mn2 pairs at 3.46 Å, half at 3.79 Å and all at 3.91 Å", "energy_meV_per_magnetic_atom": 6.7}, {"order": "spins opposed in none of the Mn1–Mn1 pairs at 3.12 Å, none of the Mn2–Mn2 pairs at 3.16 Å, none of the Mn1–Mn2 pairs at 3.46 Å, all at 3.79 Å and none at 3.91 Å", "energy_meV_per_magnetic_atom": 9.9}, {"order": "spins opposed in all of the Mn1–Mn1 pairs at 3.12 Å, none of the Mn2–Mn2 pairs at 3.16 Å, half of the Mn1–Mn2 pairs at 3.46 Å, half at 3.79 Å and half at 3.91 Å", "energy_meV_per_magnetic_atom": 48}]}, "structure": {"cell": {"a": 6.884, "b": 6.665, "c": 6.243}, "sites": [["Mn", "4a", 0, 0, 0], ["Mn", "4c", 0, 0.4626, 0.25], ["O", "4c", 0, 0.164, 0.25], ["F", "4c", 0, 0.7792, 0.25], ["F", "8e", 0.2937, 0, 0]], "relaxed_in": "r²SCAN+U (U = 1.7 eV on Mn)", "starting_structure": "a calculated one from the Alexandria database"}, "ground_state": {"method": "r²SCAN+U", "program": "dft", "energy_above_hull_meV_per_atom": 33}, "notes_on_the_results": {"notes": ["By their coarse meshes of k-points, the list's energies can be several meV off.", "This is the lowest state found from 12 collinear starts. The list's distances and energies, per Mn, are from rougher runs with fewer k-points, on the structure relaxed from parallel spins. An order that turns over less often, as with two layers up and two down, or unevenly, as with one spin in four, lies closer to parallel spins, at +4.7 meV per Mn in the rougher runs, but isn't counted as the best other state. At least one more order whose period is longer than the shortest in its direction lies closer too, and isn't counted either. The list leaves out further states, from +26 up.", "The electrons with a U may settle in several states, and this is the lowest that a search found in this cell."]}}